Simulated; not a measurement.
{"formula": "Sn2VF6", "space_group": "C2/c", "property": "magnetic ordering temperature, exchange couplings and magnons", "method": {"name": "r²SCAN+U (U = 1 eV on V) fit to collinear orders' energies, with a classical Monte Carlo", "program": "The DFT code and UppASD 6.0.2", "known_error": "On oxides and fluorides with a U it was mostly too low, and came within a quarter of the measured ordering temperature for 7 of 9 in our first test but only 1 of 11 in a second, where it gave 0.1 to 2 times the measured one, and it was far too high for a ferromagnetic iodide."}, "notes": ["The couplings are from the energies of collinear orders, with the relaxed crystal held. 14 runs were made, in cells of up to 36 atoms. The k-meshes have 16 to 36 points.", "The magnons are from linear spin-wave theory without anisotropy.", "The Curie–Weiss temperature is much rougher than an ordering temperature, and can have the wrong sign where couplings compete.", "A coupling's neighbours are the number of such pairs that an atom of its first site has, on average.", "With the same couplings, quantum spins S would have mean-field and Curie–Weiss temperatures (S + 1)/S times as large as these classical ones.", "With a U the couplings and magnons may still be too strong. Classical spins order too low, which can hide that in the temperature.", "The values leave out spin–orbit coupling.", "The remaining notes are on the crystal's structure and ground state.", "In our tests on five chlorides and bromides, the gap in r²SCAN with a U was up to 1.5 eV too narrow. We have tested no fluoride, whose gap may be several eV too narrow.", "r²SCAN+U can choose the wrong magnetic order, or give one to a crystal that really has none."], "caution": "Some of these results are doubtful; see the notes after them.", "values": {"neel_temperature_K": null, "mean_field_temperature_K": 53, "curie_weiss_temperature_K": -53, "model_keeps_the_order": true, "magnon_bandwidth_meV": 9.1, "fastest_magnon_speed_km_per_s": 3.7, "slowest_magnon_speed_km_per_s": 0.13, "mean_spins_with_what_they_induce_μB": {"V": 3.0}, "chief_couplings": [{"pair": "V–V", "distance_Å": 3.18, "neighbours": 2, "spins": "opposed", "J_meV": -6.83}, {"pair": "V–V", "distance_Å": 5.29, "neighbours": 2, "spins": "parallel", "J_meV": 0.0}, {"pair": "V–V", "distance_Å": 6.27, "neighbours": 2, "spins": "opposed", "J_meV": 0.0}, {"pair": "V–V", "distance_Å": 7.09, "neighbours": 2, "spins": "opposed", "J_meV": 0.0}, {"pair": "V–V", "distance_Å": 7.43, "neighbours": 4, "spins": "parallel", "J_meV": 0.0}]}, "structure": {"cell": {"a": 9.274, "b": 11.608, "c": 5.293, "beta": 102.8}, "sites": [["Sn", "8f", 0.1512, 0.1218, 0.0961], ["V", "4e", 0, 0.4238, 0.25], ["F", "8f", 0.1083, 0.1507, 0.4618], ["F", "8f", 0.1252, 0.4436, 0.6267], ["F", "8f", 0.1365, 0.3044, 0.097]], "relaxed_in": "r²SCAN+U (U = 1 eV on V)", "starting_structure": "a calculated one from the Alexandria database"}, "ground_state": {"method": "r²SCAN+U", "program": "dft", "energy_above_hull_meV_per_atom": 90, "magnetic_order": "antiferromagnetic"}, "notes_on_the_results": {"notes": ["They are fitted to E = −Σ J e·e over pairs of unit vectors, so a positive J favours parallel spins. There are 5 couplings, out to 7.4 Å, which take in those of longer bonds. The fit misses the energies by 0.00 meV per spin, where those energies span 14 meV per spin.", "All of one atom's couplings add up to: V +13.7 meV. In such a sum each counts as positive where it favours this order. In the model, parallel spins lie 14 meV per spin above this order, with the structure held.", "In the model this order is stable against every small turn, so no spiral, canting or other order lies lower.", "In a classical Monte Carlo (UppASD) it orders at 2.3 K, against 53 K in mean field. Its couplings of over a twentieth of the strongest join the spins only into chains. The Monte Carlo's figure then rests on what little holds the order together, and on the shape of the sample that was simulated, so it isn't given as a value. Whether and where the real crystal orders would also depend on quantum fluctuations and on the anisotropy, which is left out.", "The remaining notes are on the crystal's structure and ground state.", "The crystal's relaxation moved far from the starting structure."]}, "run_times": {"this_property": ["r²SCAN+U single point, 2 runs (18 atoms, 36 k-points, spin-polarised): 17 to 28 s each on 4 vCPUs (AMD EPYC).", "r²SCAN+U single point, 12 runs (36 atoms, spin-polarised): from 13 s (18 k-points) to 23 s (24 k-points) on 16 vCPUs (AMD EPYC), summing to 3.4 min.", "UppASD, classical Heisenberg Monte Carlo temperature scan with the model's ground state and spin waves (2 spins and 12 couplings per cell, supercells of some thousands of spins): 25 s on 16 vCPUs (AMD EPYC).", "Together these used 64 vCPU-minutes."]}}